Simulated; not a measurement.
{"formula": "Ca2MnGaO5", "space_group": "Pnma", "property": "plasma frequency and Fermi velocity", "method": {"name": "r²SCAN+U (U = 1.7 eV on Mn)", "program": "The DFT code and BoltzTraP2 26.3.1", "known_error": "In our tests on 28 metals, its plasma frequencies missed the measured ones by 13% in the median and were mostly too high, most of all in the magnets Fe and FeSn, at 1.7 and 2.6 times the measured."}, "notes": ["BoltzTraP2 interpolated the bands from 245 irreducible k-points. The sums over the Fermi surface are at 300 K, without spin–orbit coupling. The plasma frequency is Drude's, unscreened. All electrons are taken to have one mean free path λ, which isn't calculated. Correlations that make electrons heavier are left out.", "These figures depend on the U, and this method can leave a real Mott insulator metallic.", "These are the figures of the magnetic order that is given, and can change much with that order.", "The remaining notes are on the crystal's structure and ground state.", "r²SCAN+U can choose the wrong magnetic order, or give one to a crystal that really has none."], "caution": "The crystal's structure or ground state is in some doubt; see the notes after the results.", "structure": {"cell": {"a": 5.322, "b": 14.975, "c": 5.541}, "sites": [["Ca", "8d", 0.019, 0.1099, 0.4753], ["Mn", "4a", 0, 0, 0], ["Ga", "4c", 0.0459, 0.25, 0.9343], ["O", "4c", 0.3973, 0.25, 0.8756], ["O", "8d", 0.0346, 0.644, 0.9264], ["O", "8d", 0.236, 0.5149, 0.2686]], "relaxed_in": "r²SCAN+U (U = 1.7 eV on Mn)", "starting_structure": "a calculated one from the Materials Project"}, "values": {"plasma_frequency_eV": 1.09, "rms_fermi_velocity_1e5_m_per_s": 3.0, "resistivity_times_mean_free_path_1e-16_ohm_m2": 135, "lowest_plasma_frequency_eV": 1.02, "highest_plasma_frequency_eV": 1.16, "resistivity_times_mean_free_path_along_best_axis_1e-16_ohm_m2": 112, "resistivity_times_mean_free_path_along_worst_axis_1e-16_ohm_m2": 170, "spin_polarisation_of_current_percent": 100}, "ground_state": {"method": "r²SCAN+U", "program": "dft", "energy_above_hull_meV_per_atom": 0, "magnetic_order": "ferromagnetic", "kind_of_order_is_decided_in_this_method": false}, "notes_on_the_results": {"notes": ["The plasma frequency is 1.16 eV along c, 1.08 along b and 1.02 along a, with a root mean square of 1.09.", "The resistivity times λ is 112 × 10⁻¹⁶ Ω m² along b, 134 along c and 170 along a, with a harmonic mean of 135.", "The mean plasma frequency is 1.09 eV for the majority spin and 0.00 eV for the minority spin, which add in squares. In these sums the two spins have 0.06 and 0.00 states per eV and atom. With one relaxation time, the current's spin polarisation is 100%, in favour of the majority spin.", "The remaining notes are on the crystal's structure and ground state.", "The magnetic order is undecided, since the lowest states are too close to rank with confidence.", "The crystal comes out as a metal with its U, which suits insulators: a U favours moments, and an order of charges or orbitals that would open a gap can be missed."]}, "run_times": {"this_property": ["r²SCAN+U single point with band energies, 5 runs (36 atoms, 200 k-points, spin-polarised): from 81 s (bands at 48 k-points) to 4.0 min (bands at 320 k-points) on 16 vCPUs (AMD EPYC), summing to 14 min.", "BoltzTraP2, band interpolation and Boltzmann transport, 3 runs (36 atoms, 6 bands): from 2 s (48 irreducible k-points) to 3 s (245 irreducible k-points) on 4 vCPUs (Intel Xeon), summing to 8 s.", "Together these used 3.6 vCPU-hours."]}}